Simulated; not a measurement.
{"subject": "Diffusion of one Hf adatom at a close-packed step of fcc Co(100)", "series": ["Adatoms at a close-packed step of fcc Co(100), in which the adatom changes", "Hf adatoms at a close-packed step of metals' fcc (100) faces, in which the substrate's metal changes"], "substrate": "The cell has Co₈₀ and one adatom, in 10.06 × 11.52 Å at 84°, and is 23.1 Å high. It was cut from the fcc crystal (a = 3.557 Å in RPBE), with close-packed rows along x, and its lowest 40 atoms are held. The slab is the vicinal (9 1 1) face, whose straight steps have no kinks and lie only four or five rows apart. In RPBE the slab's moments of over 0.3 μB are all parallel. The clean slab was relaxed in each semilocal method, also from one random shake, which found nothing lower by over 0.02 eV. No other reconstruction was tried, whatever the real face does.", "method": {"RPBE": "Plane-wave PAW in the DFT code, with a cutoff of 420 eV (the middle of a smooth one), 3 × 3 k-points centred on Γ, Gaussian smearing of 0.15 eV extrapolated to zero, and a dipole correction. Spin is collinear, with a free moment. Each site and saddle is converged to 0.03 eV/Å on DFT's own forces, and each saddle's DFT curvature along its path is negative or nearly zero, unless a doubt says otherwise. Forces had an SCF tolerance of 1e-6 eV an atom, which is looser than the default. Each energy had the default, and the program's search for lower electronic states. In a magnetic slab that search keeps the order of the slab's moments.", "r²SCAN+rVV10": "Converged in the same way at its own lattice constant (-1.5%), with a cutoff of 510 eV. Its points began at RPBE's, and it had no search of its own for other sites or paths.", "search": "The learned potential PET-OMat-S v1.0.0, corrected to this case's 46 RPBE points, proposed the structures. From 18 unlike places it found 4 sites and traced 6 paths between sites, and 1 exchange with one surface atom, of which DFT followed the lowest if it came within about 0.6 eV of the hops. Every energy here is DFT's, but which sites a saddle joins, and the stability of each point in other directions, rest on that corrected potential.", "left_out": "The energies have no zero-point or thermal part, and no spin–orbit coupling. The cell is neutral, and the surface has no defects but those named."}, "known_errors": ["Against 5 measured barriers along steps, r²SCAN+rVV10's median error is 35% (0.27 eV), and against 10 measured Ehrlich–Schwoebel barriers it is 0.15 eV (120% of their mean size), with 0.68 eV the worst. PBEsol's are 39% and 136%, and RPBE's 30% and 98%. Always guessing the median measured value would err by 18% and 0.05 eV (44%), so both miss our marks. It was noticed afterwards that one measured descent probably counts from a trap at the step's brink. Counted so, r²SCAN+rVV10's median error falls to 0.10 eV (85%), which still misses. Real steps have kinks, at which descent can be easier. On flat faces, mostly of metals, r²SCAN+rVV10's barriers have a median error of 26% against 87 measurements, which misses our mark of 20%.", "Against 26 measured adsorption energies of metal atoms, nearly all on metals, r²SCAN+rVV10's median error is 26% (0.53 eV; always guessing the measured median gives 15%), and it binds too strongly in 21. That misses our mark of 10%.", "A harder search from other starts, begun on another potential, was made for 7 random cases of this sort (1 slower one had not ended, and may do worse). It changed none of 27 barriers by over 0.03 eV, and 1 more had a value in only one of the searches. Rearranged structures are only met by chance, and it met one over 0.1 eV below the usual search's lowest in none of those cases.", "In 4 random cases at steps, one more layer with a finer k-mesh and more vacuum changed barriers by a mean of 0.02 eV (4% of their mean size) and at most 0.05 eV, and adsorption energies by a mean of 0.01 eV (1% or less of their mean size) and at most 0.01 eV. It changed one case's Ehrlich–Schwoebel barriers by more, from +0.09 to -0.06 eV by a hop, and from -0.07 to -0.16 by exchange. Wider terraces weren't tried. "], "meanings": "An adsorption energy is from the clean slab and the free atom, and is negative where the atom binds. The terrace's hop runs along the step, between the first and second rows behind the edge's own. A barrier for descending counts from the lowest site at the brink, or from the terrace's if the brink has none. An Ehrlich–Schwoebel barrier is the descent's saddle less that of the terrace's hop. In an exchange the adatom takes the place of an atom of the edge, and pushes it out to the step's foot. Exchange on the terrace and along the foot isn't covered, though on some (100) faces it is the terrace's easier move.", "doubts": ["Some of these results are doubtful; see the notes after them."], "energies_eV": {"barrier for hopping on the terrace": {"RPBE": 0.467, "r²SCAN+rVV10": 0.35}, "barrier for hopping along the step's foot": {"RPBE": 0.202, "r²SCAN+rVV10": 0.171}, "barrier for descending by a hop": {"RPBE": 1.149, "r²SCAN+rVV10": 0.95}, "Ehrlich–Schwoebel barrier, by a hop": {"RPBE": 0.808, "r²SCAN+rVV10": 0.67}, "barrier for descending by exchange": {"RPBE": 0.515, "r²SCAN+rVV10": 0.531}, "Ehrlich–Schwoebel barrier, by exchange": {"RPBE": 0.173, "r²SCAN+rVV10": 0.251}, "energy at the step's foot, from the terrace": {"RPBE": -0.552, "r²SCAN+rVV10": -0.97}, "adsorption energy at the step's foot": {"RPBE": -6.308, "r²SCAN+rVV10": -6.891}, "adsorption energy in the rearranged structure": {"RPBE": -6.33}}, "rates_per_second": {"about": "At 25, 100, 250 and 400 °C, for crossing one copy of that saddle from the site that its barrier counts from, by transition-state theory with no tunnelling or recrossing. Every method takes RPBE's prefactors, which treat the adatom alone, on a held slab, as a quantum harmonic oscillator. The prefactors haven't been checked against measurements, and an error of 0.1 eV in a barrier changes a rate 49-fold at 25 °C and 5.6-fold at 400 °C.", "hopping on the terrace": {"prefactor": "1.3e12, 1.3e12, 1.3e12, 1.3e12 (from vibrations of 1.7, 1.8 and 4.1 THz at the site, and 2.1 and 4.5 THz across the saddle)", "RPBE": "1.7e4, 6.6e5, 4.2e7, 4.3e8", "r²SCAN+rVV10": "1.6e6, 2.5e7, 5.7e8, 3.2e9"}, "hopping along the step's foot": {"prefactor": "1.2e12, 1.2e12, 1.2e12, 1.2e12 (from vibrations of 1.4, 2.0 and 3.8 THz at the site, and 2.1 and 4.1 THz across the saddle)", "note": "The barrier is under 3 kT from 400 °C in r²SCAN+rVV10. The motion is then no longer by separate hops, and the rate is only a scale.", "RPBE": "4.8e8, 2.3e9, 1.4e10, 3.8e10", "r²SCAN+rVV10": "1.6e9, 6.1e9, 2.8e10, 6.5e10"}, "descending by a hop": {"prefactor": "1.5e12, 1.5e12, 1.5e12, 1.5e12 (from vibrations of 1.7, 1.8 and 4.1 THz at the site, and 2.0 and 4.3 THz across the saddle)", "RPBE": "5.6e-8, 4.5e-4, 1.3e1, 3.7e3", "r²SCAN+rVV10": "1.3e-4, 2.2e-1, 1.0e3, 1.1e5"}, "descending by exchange": {"prefactor": "1.3e12, 1.3e12, 1.3e12, 1.3e12 (assumed to be that for hopping on the terrace, so these rates may be tenfold off or more)", "RPBE": "2.6e3, 1.5e5, 1.5e7, 1.9e8", "r²SCAN+rVV10": "1.4e3, 9.0e4, 1.0e7, 1.4e8"}}, "sites_and_saddles_in_RPBE": {"terrace site": {"nearest_neighbours_A": "1 Co at 2.47, 1 Co at 2.48, 2 Co at 2.49", "distance_beyond_the_edge's_row_A": -3.74, "height_over_the_edge's_row_A": 1.77, "most_displaced_atom_of_the_slab": "Co, by 0.04 Å", "adatom's_Bader_charge_e": 0.96, "adatom's_Hirshfeld_moment_muB_along_the_top_layer's": -0.72, "change_in_the_work_function_eV": -0.65, "atoms_around_the_adatom_A": "Hf 0.00 0.00 0.00; Co 1.26 -0.98 -1.89; Co -1.28 -0.98 -1.89; Co 1.27 1.52 -1.51; Co -1.27 1.53 -1.50; Co 0.00 0.53 -3.40"}, "saddle on the terrace": {"energy_over_the_terrace_site_eV": 0.467, "nearest_neighbours_A": "1 Co at 2.28, 1 Co at 2.29", "distance_beyond_the_edge's_row_A": -3.72, "height_over_the_edge's_row_A": 1.81, "most_displaced_atom_of_the_slab": "Co, by 0.13 Å", "adatom's_Bader_charge_e": 0.92, "adatom's_Hirshfeld_moment_muB_along_the_top_layer's": -0.6, "change_in_the_work_function_eV": -0.63, "adatom's_rough_share_of_the_motion_along_the_path": 0.94, "atoms_around_the_adatom_A": "Hf 0.00 0.00 0.00; Co 0.00 -1.00 -2.05; Co 0.00 1.58 -1.66; Co -2.45 1.47 -1.49; Co 2.46 1.47 -1.49; Co -2.46 -0.97 -1.87; Co 2.46 -0.97 -1.87; Co -1.29 0.53 -3.48; Co 1.29 0.53 -3.48; Co 0.00 3.94 -1.22; Co 0.00 -3.46 -2.33"}, "site at the brink": {"energy_over_the_terrace_site_eV": 0.125, "nearest_neighbours_A": "2 Co at 2.46, 1 Co at 2.51, 1 Co at 2.52", "distance_beyond_the_edge's_row_A": -1.28, "height_over_the_edge's_row_A": 1.76, "most_displaced_atom_of_the_slab": "Co, by 0.04 Å", "adatom's_Bader_charge_e": 0.94, "adatom's_Hirshfeld_moment_muB_along_the_top_layer's": -0.75, "change_in_the_work_function_eV": -0.69, "atoms_around_the_adatom_A": "Hf 0.00 0.00 0.00; Co -1.28 -0.91 -1.89; Co 1.29 -0.92 -1.89; Co -1.25 1.54 -1.54; Co 1.25 1.54 -1.54; Co 0.00 0.60 -3.39"}, "saddle of the descent by a hop": {"energy_over_the_terrace_site_eV": 1.274, "nearest_neighbours_A": "1 Co at 2.25, 1 Co at 2.26", "distance_beyond_the_edge's_row_A": 0.59, "height_over_the_edge's_row_A": 1.68, "most_displaced_atom_of_the_slab": "Co, by 0.13 Å", "adatom's_Bader_charge_e": 0.82, "adatom's_Hirshfeld_moment_muB_along_the_top_layer's": -0.55, "change_in_the_work_function_eV": -0.72, "adatom's_rough_share_of_the_motion_along_the_path": 0.93, "atoms_around_the_adatom_A": "Hf 0.00 0.00 0.00; Co 1.31 -0.32 -1.81; Co -1.31 -0.31 -1.81; Co 0.00 1.31 -3.07; Co -1.25 -2.74 -2.06; Co 1.25 -2.76 -2.07; Co 0.00 -1.29 -3.63; Co 3.74 -0.35 -1.74; Co -3.74 -0.35 -1.74"}, "saddle of the descent by exchange": {"energy_over_the_terrace_site_eV": 0.639, "nearest_neighbours_A": "1 Co at 2.33, 1 Co at 2.35", "distance_beyond_the_edge's_row_A": -1.09, "height_over_the_edge's_row_A": 1.12, "most_displaced_atom_of_the_slab": "Co, by 1.02 Å, with its neighbours 2 Co at 2.30, 1 Hf at 2.35 Å", "adatom's_Bader_charge_e": 1.11, "adatom's_Hirshfeld_moment_muB_along_the_top_layer's": -0.54, "change_in_the_work_function_eV": -0.39, "adatom's_rough_share_of_the_motion_along_the_path": 0.19, "atoms_around_the_adatom_A": "Hf 0.00 0.00 0.00; Co 0.01 -1.92 -1.32; Co 0.01 2.24 -0.71; Co 2.43 1.29 -0.90; Co -2.43 1.33 -0.91; Co -1.19 0.34 -2.68; Co -2.44 -1.12 -1.23; Co 1.20 0.23 -2.70; Co 2.46 -1.14 -1.22; Co 1.32 2.69 -2.54; Co -1.34 2.91 -2.45; Co -1.29 -2.16 -3.26; Co 1.30 -2.19 -3.27"}, "site at the step's foot": {"energy_over_the_terrace_site_eV": -0.552, "nearest_neighbours_A": "1 Co at 2.51, 1 Co at 2.53, 1 Co at 2.55, 1 Co at 2.56, 1 Co at 2.63", "distance_beyond_the_edge's_row_A": 2.58, "height_over_the_edge's_row_A": 0.1, "most_displaced_atom_of_the_slab": "Co, by 0.07 Å", "adatom's_Bader_charge_e": 1.1, "adatom's_Hirshfeld_moment_muB_along_the_top_layer's": -0.62, "change_in_the_work_function_eV": -0.42, "atoms_around_the_adatom_A": "Hf 0.00 0.00 0.00; Co -1.27 -0.99 -1.93; Co 1.30 -0.99 -1.93; Co -1.25 1.53 -1.61; Co 1.28 1.51 -1.62; Co 0.02 -2.59 -0.46; Co 0.02 0.52 -3.49; Co -2.47 -2.50 -0.48; Co 2.51 -2.51 -0.48"}, "saddle along the step's foot": {"energy_over_the_terrace_site_eV": -0.35, "nearest_neighbours_A": "1 Co at 2.35, 1 Co at 2.46, 1 Co at 2.65, 1 Co at 2.66", "distance_beyond_the_edge's_row_A": 2.35, "height_over_the_edge's_row_A": 0.22, "most_displaced_atom_of_the_slab": "Co, by 0.21 Å", "adatom's_Bader_charge_e": 1.08, "adatom's_Hirshfeld_moment_muB_along_the_top_layer's": -0.62, "change_in_the_work_function_eV": -0.38, "adatom's_rough_share_of_the_motion_along_the_path": 0.92, "atoms_around_the_adatom_A": "Hf 0.00 0.00 0.00; Co -0.01 -0.77 -2.22; Co -0.01 1.74 -1.74; Co 1.24 -2.27 -0.56; Co -1.26 -2.28 -0.56; Co 2.47 -0.70 -1.92; Co -2.49 -0.70 -1.92; Co 2.45 1.75 -1.66; Co -2.48 1.76 -1.66; Co 1.27 0.78 -3.62; Co -1.29 0.78 -3.62; Co -0.01 -3.24 -2.42"}, "rearranged structure": {"energy_over_the_terrace_site_eV": -0.574, "nearest_neighbours_A": "1 Co at 2.59, 1 Co at 2.64, 2 Co at 2.65, 1 Co at 2.66, 1 Co at 2.68, 1 Co at 2.73", "distance_beyond_the_edge's_row_A": 0.0, "height_over_the_edge's_row_A": 0.34, "most_displaced_atom_of_the_slab": "Co, by 2.44 Å, with its neighbours 1 Co at 2.33, 1 Co at 2.49, 2 Co at 2.50, 3 Co at 2.51, 2 Co at 2.53, 1 Co at 2.58, 1 Hf at 2.66 Å", "adatom's_Bader_charge_e": 1.23, "adatom's_Hirshfeld_moment_muB_along_the_top_layer's": -0.59, "change_in_the_work_function_eV": -0.22, "atoms_around_the_adatom_A": "Hf 0.00 0.00 0.00; Co 2.57 0.09 -0.32; Co -0.04 -2.55 -0.68; Co 1.22 -0.91 -2.17; Co -2.63 0.09 -0.36; Co 1.18 1.59 -1.78; Co -1.29 -0.91 -2.17; Co -1.33 1.62 -1.76; Co 2.43 -2.35 -0.64; Co -2.51 -2.33 -0.65; Co 2.42 2.52 -0.04; Co -0.05 0.62 -3.72"}}, "clean_surface": {"work_function_eV": {"RPBE": 4.29, "r²SCAN+rVV10": 4.43}, "largest_Hirshfeld_moment_of_an_atom_muB": {"RPBE": 1.94, "r²SCAN+rVV10": 1.98}}, "free_atom": {"moment_muB": {"RPBE": 2.0, "r²SCAN+rVV10": 2.0}}, "notes_on_the_results": {"doubts": ["The search met a structure in which the atom has gone beneath the surface, or displaced or reacted with its atoms, and which is 0.02 eV lower in RPBE. So any barriers are those of a metastable adatom, and the barrier to that structure, which wasn't calculated, may be lower."]}, "run_times": ["r²SCAN+rVV10 relaxation of a bulk metal in the DFT code (1 atoms): 13 s on 8 vCPUs (AMD EPYC).", "r²SCAN+rVV10 relaxation of a clean slab (80 atoms): 1,008 s on 16 vCPUs (AMD EPYC).", "RPBE relaxation of a bulk metal in the DFT code (1 atoms): 6 s on 8 vCPUs (AMD EPYC).", "RPBE relaxation of a clean slab, 2 runs (80 atoms): 89 to 420 s each on 16 vCPUs (AMD EPYC, Intel Xeon).", "search for sites and paths on the learned potential PET-OMat-S v1.0.0 (81 atoms): 173 s on 8 vCPUs (Intel Xeon).", "RPBE single points that steer the search in the DFT code, 7 runs (81 atoms): 16 to 30 s each on one H100.", "search for sites and paths on the learned potential PET-OMat-S v1.0.0, corrected to the DFT points so far, 5 runs (81 atoms): 136 to 355 s each on 8 vCPUs (AMD EPYC, Intel Xeon).", "RPBE points that settle a minimum, and its search for lower states, in the DFT code, 4 runs (81 atoms): 34 to 44 s each on one H100.", "RPBE points that settle a saddle, and its search for lower states, in the DFT code, 5 runs (81 atoms): 43 to 110 s each on one H100.", "RPBE single point of a clean slab, with the search for lower states, in the DFT code (80 atoms): 527 s on 16 vCPUs (Intel Xeon).", "RPBE states of a free atom in the DFT code (1 atoms): 27 s on 8 vCPUs (AMD EPYC).", "RPBE single points for the adatom's vibrations in the DFT code, 6 runs (81 atoms): 30 to 37 s each on one H100.", "r²SCAN+rVV10 single point of a clean slab, with the search for lower states, in the DFT code (80 atoms): 1,203 s on 16 vCPUs (AMD EPYC 9755).", "r²SCAN+rVV10 states of a free atom in the DFT code (1 atoms): 101 s on 8 vCPUs (AMD EPYC).", "r²SCAN+rVV10 points that settle a minimum, and its search for lower states, in the DFT code, 3 runs (81 atoms): 61 to 92 s each on one H100.", "r²SCAN+rVV10 points that settle a saddle, and its search for lower states, in the DFT code, 5 runs (81 atoms): 73 to 178 s each on one H100."]}